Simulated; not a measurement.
{"property": "hyperfine couplings of a paramagnetic defect, as ESR and ENDOR would see them", "host": "diamond", "formula": "C", "defect": "N on a site of C next to a vacancy of C", "symbol": "N_C–v_C", "charge": -2, "spin_S": "1/2", "method": "Every coupling is calculated by DFT, and not measured, in the plane-wave PAW program VASP 6.6.1 (a patched build), with the tensors as in Szász, Hornos, Marsman and Gali (Phys. Rev. B 88, 075202). Each is under its method's name: the screened hybrid HSE06; DD-PBE0, an unscreened hybrid with a share of 1/ε∞ = 0.173 of exact exchange (with ε∞ from r²SCAN in our DFT code); the meta-GGA r²SCAN; or the GGA PBEsol. With less exact exchange a trapped carrier tends to spread further. The cell has 216 sites, on r²SCAN's lattice from our DFT code, with the Γ point alone, a cutoff of 400 eV and the PAW files C and N. The starting structure and the spin came from an earlier search over sites, shapes and spins, in r²SCAN and HSE06 in our DFT code. HSE06 relaxed it at that spin, aiming at forces under 0.05 eV/Å. Each method was then made self-consistent at that one structure and spin, from HSE06's orbitals. The contact term includes VASP's perturbative term for the core's polarisation at C and N, which VASP finds with a GGA's potential in every method. The calculation is scalar-relativistic, with no spin–orbit coupling, and so has no g shift and no orbital term. It has no vibrations either. Nuclear spins, moments and abundances are from EasySpin's table, after Stone (IAEA INDC(NDS)-0658 and 0650).", "lab_check": "For nuclei other than transition-metal guests' own, the method passed its check against 73 measured couplings of 45 centres: HSE06's median error in a coupling's size was 7%, with 65 within 30%. DD-PBE0's was 7%, r²SCAN's 10% and PBEsol's 19%. HSE06's median error in 16 measured quadrupole couplings' sizes was 8%, and 58 of 71 centres had the point group of their source's model. Signs weren't checked, and many of the measured values were read from abstracts or from others' tables. Another 8 measured centres have no finished calculation.", "known_error": "In tests in HSE06 on a few centres, the largest coupling of the atom with the most spin changed by up to 7% in a cell twice as large (5 centres, in SiC, AlN, Si₃N₄ and HfO₂), by up to 3% with a higher cutoff and finer grids (9 centres), and by under 1% when relaxed further (10). In the first two of those tests, weaker couplings changed by up to 11% and 6%. All of those were at the Γ point. For five more centres in smaller cells of InGaZnO₄, In₂O₃ and ZnO, three of them at a mean-value point, the higher cutoff and finer grids changed none by over 4%. In narrower gaps the spin reaches further, and the errors are larger: for Se⁺ in Si, in PBEsol, 512 sites on a mesh changed the nearest Si's coupling by about 20%, and a weaker one by over a factor of two. Each PAW file was tested on a few small radicals or free ions, against all-electron X2C in PySCF in the same functional, with the coupling's operator by our own code. Each isotope below has VASP's error in a for the worst test with s-like spin, and for the worst with pure p or d spin, whose a comes from polarisation alone, where there was such a test. Those errors are percentages of the all-electron HSE06 value, and a positive one lies on the side away from zero. With p or d spin, much of r²SCAN's and PBEsol's difference from HSE06 in a is this error in the core's treatment, so b and the atoms' spins compare the functionals more fairly. The field gradients weren't tested in that way. Quadrupole couplings of B, Zn, Ga, Ge and In may be somewhat off. Searching 61 defects again, with three times the random moves, found a lower state at 7 of their 183 stable charges (4%).", "definitions": "Couplings are for H = S·A·I, with the state's whole spin S, and include the sign of the isotope's magnetic moment. The isotropic part a is the contact term. The axial part b is half of the dipolar principal value of largest size, so an axial tensor has a + 2b along its axis and a − b across it. At g = 2, 28.0 MHz splits a line by 1 mT. Vzz is the electric field gradient's principal value of largest size, and η is |Vxx − Vyy|/|Vzz|. In the methods other than HSE06, b and Vzz are from the principal values whose axes lie nearest to HSE06's. An atom's spin is the net spin, in electrons, of all the space that is nearer to it than to any other atom, so a vacancy's is shared among its neighbours. The parts by angular momentum are those within its PAW sphere, which misses much of a diffuse orbital and can take in some of a neighbour's. Places are in Å from the defect's middle. They and the axes are in the Cartesian frame of the primitive cell below. A small v is a vacancy.", "structure_in_HSE06": {"in_words": "One N lies on a 4-fold site of C, with 3 C at 1.46 Å. A 4-fold site of C is empty, 1.70 Å from the N.", "atoms_as_element_x_y_z_spin": ["N 0.49 -0.49 0.49 0.00", "C 1.28 0.45 1.29 0.00", "C -0.45 -1.28 1.29 0.00", "C 1.28 -1.28 -0.45 0.00", "C 0.43 1.42 -1.46 0.39", "C -1.42 -0.43 -1.46 0.39", "C -1.45 1.45 0.47 0.01"]}, "spin_on_all_atoms_by_element": {"HSE06": {"C": 0.99, "N": 0.01}, "DD-PBE0": {"C": 0.99, "N": 0.01}, "r²SCAN": {"C": 0.99, "N": 0.01}, "PBEsol": {"C": 0.99, "N": 0.01}}, "isotopes": {"¹⁴N": {"I": "1", "γ/2π_MHz/T": 3.078, "Q_barn": 0.02044, "natural_abundance_percent": 99.632, "tests_on_radicals": {"with s-like spin": {"all_electron_a_in_HSE06_MHz": 127, "VASP's_error_percent": {"HSE06": 2, "r²SCAN": 13, "PBEsol": 5}}, "with pure p spin": {"all_electron_a_in_HSE06_MHz": 26.2, "VASP's_error_percent": {"HSE06": 6, "r²SCAN": 67, "PBEsol": 22}}, "VASP's_error_in_b_in_HSE06_percent": 3}}, "¹³C": {"I": "1/2", "γ/2π_MHz/T": 10.708, "natural_abundance_percent": 1.07, "tests_on_radicals": {"with s-like spin": {"all_electron_a_in_HSE06_MHz": 288, "VASP's_error_percent": {"HSE06": 1, "r²SCAN": 9, "PBEsol": 5}}, "with pure p spin": {"all_electron_a_in_HSE06_MHz": 83.2, "VASP's_error_percent": {"HSE06": 5, "r²SCAN": 40, "PBEsol": 19}}, "VASP's_error_in_b_in_HSE06_percent": 3}}}, "about_the_shells": "No symmetry was imposed on the runs. The approximate point group has those of the crystal's operations that keep the nearby atoms within 0.07 Å (0.2 Å in a flexible network, if its bonds match), and the main spins and their couplings within 15%, in HSE06 or on a mesh if one was run. Spins and tensors are averaged over it, since the supercell and its k-point often have less symmetry than the defect. Where they split like nuclei by more than that, the group found is too low. A shell is the nuclei of one element that lie about as far from the defect's middle and whose principal values match within about 5% of the largest, by symmetry or by chance. Its values are their mean, and its place, neighbours and axis are those of one of them. Only the defect's own atoms, those with the most spin and the most strongly coupled are given, and none that lies nearly as close to the defect's image in the next cell. The values are for one frozen structure, whose spin can be gathered on fewer atoms than ESR finds. A real centre that hops or tunnels between like distortions shows their average, and one on another of the host's sites may differ.", "approximate_point_group": "Cs", "shells": [{"nucleus": "¹⁴N", "count": 1, "role": "the defect's own", "place_Å": "0.49 -0.49 0.49", "from_the_nearest_atom_with_the_most_spin_Å": 2.73, "neighbours": "3 C at 1.46 Å", "spin_on_each_atom": {"HSE06": 0.005, "DD-PBE0": 0.005, "r²SCAN": 0.005, "PBEsol": 0.006}, "spin_in_its_sphere_in_HSE06": {"s": -0.001}, "isotropic_a_MHz": {"HSE06": -2.59, "DD-PBE0": -2.3, "r²SCAN": -2.03, "PBEsol": -1.88}, "core's_part_of_a_in_HSE06_MHz": -0.05, "axial_b_MHz": {"HSE06": -0.17, "DD-PBE0": -0.17, "r²SCAN": -0.18, "PBEsol": -0.15}, "principal_values_in_HSE06_MHz": [-2.93, -2.54, -2.3], "axis_of_b_in_HSE06": "-0.53 0.53 0.65", "quadrupole_coupling_eQVzz/h_MHz": {"HSE06": -7.44, "DD-PBE0": -7.38, "r²SCAN": -7.43, "PBEsol": -6.99}, "η_in_HSE06": 0.01}, {"nucleus": "¹³C", "count": 2, "role": "the one with the most spin in HSE06", "place_Å": "-1.42 -0.43 -1.46", "neighbours": "3 C at 1.48 to 1.51 Å", "spin_on_each_atom": {"HSE06": 0.392, "DD-PBE0": 0.384, "r²SCAN": 0.388, "PBEsol": 0.341}, "spin_in_its_sphere_in_HSE06": {"s": 0.038, "p": 0.232}, "isotropic_a_MHz": {"HSE06": 227, "DD-PBE0": 216, "r²SCAN": 233, "PBEsol": 176}, "core's_part_of_a_in_HSE06_MHz": -45.9, "axial_b_MHz": {"HSE06": 41.6, "DD-PBE0": 40.9, "r²SCAN": 42.4, "PBEsol": 35.5}, "principal_values_in_HSE06_MHz": [310, 185, 185], "axis_of_b_in_HSE06": "0.60 0.59 0.54"}, {"nucleus": "¹³C", "count": 2, "place_Å": "-3.16 -2.18 -1.38", "from_the_nearest_atom_with_the_most_spin_Å": 2.46, "neighbours": "4 C at 1.54 to 1.56 Å", "spin_on_each_atom": {"HSE06": 0.025, "DD-PBE0": 0.025, "r²SCAN": 0.026, "PBEsol": 0.023}, "spin_in_its_sphere_in_HSE06": {"s": 0.004, "p": 0.014}, "isotropic_a_MHz": {"HSE06": 25.8, "DD-PBE0": 25.5, "r²SCAN": 27.9, "PBEsol": 23.4}, "core's_part_of_a_in_HSE06_MHz": -2.68, "axial_b_MHz": {"HSE06": 3.05, "DD-PBE0": 3.02, "r²SCAN": 3.21, "PBEsol": 2.75}, "principal_values_in_HSE06_MHz": [31.9, 22.7, 22.7], "axis_of_b_in_HSE06": "0.60 0.60 0.53"}, {"nucleus": "¹³C", "count": 2, "place_Å": "-3.17 -0.39 -3.17", "from_the_nearest_atom_with_the_most_spin_Å": 2.45, "neighbours": "4 C at 1.53 to 1.55 Å", "spin_on_each_atom": {"HSE06": 0.02, "DD-PBE0": 0.02, "r²SCAN": 0.021, "PBEsol": 0.02}, "spin_in_its_sphere_in_HSE06": {"s": 0.003, "p": 0.013}, "isotropic_a_MHz": {"HSE06": 21.2, "DD-PBE0": 21.2, "r²SCAN": 23.3, "PBEsol": 20.3}, "core's_part_of_a_in_HSE06_MHz": -2.33, "axial_b_MHz": {"HSE06": 2.53, "DD-PBE0": 2.54, "r²SCAN": 2.68, "PBEsol": 2.38}, "principal_values_in_HSE06_MHz": [26.2, 18.8, 18.5], "axis_of_b_in_HSE06": "0.59 0.57 0.58"}, {"nucleus": "¹³C", "count": 2, "place_Å": "-1.37 -2.19 -3.17", "from_the_nearest_atom_with_the_most_spin_Å": 2.45, "neighbours": "4 C at 1.53 to 1.55 Å", "spin_on_each_atom": {"HSE06": 0.02, "DD-PBE0": 0.02, "r²SCAN": 0.022, "PBEsol": 0.02}, "spin_in_its_sphere_in_HSE06": {"s": 0.003, "p": 0.013}, "isotropic_a_MHz": {"HSE06": 21.0, "DD-PBE0": 21.0, "r²SCAN": 23.1, "PBEsol": 20.6}, "core's_part_of_a_in_HSE06_MHz": -2.37, "axial_b_MHz": {"HSE06": 2.56, "DD-PBE0": 2.56, "r²SCAN": 2.72, "PBEsol": 2.44}, "principal_values_in_HSE06_MHz": [26.1, 18.5, 18.3], "axis_of_b_in_HSE06": "0.56 0.59 0.58"}, {"nucleus": "¹³C", "count": 2, "place_Å": "-0.50 -1.28 -2.27", "from_the_nearest_atom_with_the_most_spin_Å": 1.48, "neighbours": "4 C at 1.48 to 1.55 Å", "spin_on_each_atom": {"HSE06": -0.005, "DD-PBE0": -0.004, "r²SCAN": -0.006, "PBEsol": 0.001}, "spin_in_its_sphere_in_HSE06": {"s": -0.002, "p": -0.01}, "isotropic_a_MHz": {"HSE06": -15.7, "DD-PBE0": -14.4, "r²SCAN": -16.0, "PBEsol": -10.3}, "core's_part_of_a_in_HSE06_MHz": 1.9, "axial_b_MHz": {"HSE06": 0.9, "DD-PBE0": 0.92, "r²SCAN": 0.95, "PBEsol": 0.95}, "principal_values_in_HSE06_MHz": [-16.8, -16.4, -13.9], "axis_of_b_in_HSE06": "-0.31 0.71 0.63"}, {"nucleus": "¹³C", "count": 2, "place_Å": "-2.26 0.48 -2.27", "from_the_nearest_atom_with_the_most_spin_Å": 1.49, "neighbours": "4 C at 1.49 to 1.55 Å", "spin_on_each_atom": {"HSE06": -0.006, "DD-PBE0": -0.004, "r²SCAN": -0.007, "PBEsol": 0.0}, "spin_in_its_sphere_in_HSE06": {"s": -0.002, "p": -0.01}, "isotropic_a_MHz": {"HSE06": -15.7, "DD-PBE0": -14.5, "r²SCAN": -16.3, "PBEsol": -11.1}, "core's_part_of_a_in_HSE06_MHz": 1.96, "axial_b_MHz": {"HSE06": 0.82, "DD-PBE0": 0.84, "r²SCAN": 0.85, "PBEsol": 0.84}, "principal_values_in_HSE06_MHz": [-16.8, -16.4, -14.1], "axis_of_b_in_HSE06": "0.72 -0.30 0.63"}, {"nucleus": "¹³C", "count": 2, "place_Å": "1.26 2.24 -0.51", "from_the_nearest_atom_with_the_most_spin_Å": 1.51, "neighbours": "4 C at 1.51 to 1.56 Å", "spin_on_each_atom": {"HSE06": 0.006, "DD-PBE0": 0.007, "r²SCAN": 0.004, "PBEsol": 0.01}, "spin_in_its_sphere_in_HSE06": {"s": -0.001, "p": -0.006}, "isotropic_a_MHz": {"HSE06": -9.15, "DD-PBE0": -8.34, "r²SCAN": -9.45, "PBEsol": -6.51}, "core's_part_of_a_in_HSE06_MHz": 1.08, "axial_b_MHz": {"HSE06": 1.71, "DD-PBE0": 1.72, "r²SCAN": 1.76, "PBEsol": 1.59}, "principal_values_in_HSE06_MHz": [-11.0, -10.7, -5.72], "axis_of_b_in_HSE06": "0.53 0.54 0.65"}], "agreement_between_methods": {"about": "Each is against HSE06. The overlap is 1 − Σ|s − s′|/Σ(|s| + |s′|) over all atoms, and is 1 where their spins are the same. The counts and the mean are over the shells above that have a principal value of 5 MHz or more in HSE06, and the mean is of the changes' sizes, in the principal value whose axis lies nearest to that of HSE06's largest.", "DD-PBE0": {"overlap_of_the_atoms'_spins": 0.99, "shells_with_the_same_sign_of_a": "7 of 7", "same_strongest_shell": true, "mean_change_in_the_largest_principal_value_percent": 4}, "r²SCAN": {"overlap_of_the_atoms'_spins": 0.98, "shells_with_the_same_sign_of_a": "7 of 7", "same_strongest_shell": true, "mean_change_in_the_largest_principal_value_percent": 5}, "PBEsol": {"overlap_of_the_atoms'_spins": 0.9, "shells_with_the_same_sign_of_a": "7 of 7", "same_strongest_shell": true, "mean_change_in_the_largest_principal_value_percent": 18}}, "host_crystal": {"space_group": "Fd-3m", "primitive_cell_Å": ["0.0000 1.7799 -1.7799", "-1.7799 -1.7799 0.0000", "0.0000 1.7799 1.7799"], "supercell_matrix": [[-3, 0, 3], [-3, 0, -3], [-3, -6, -3]], "nearest_image_Å": 10.7}, "run_times": ["a rough start in PBEsol or PBEsol+U, an HSE06 relaxation, and the couplings in HSE06 and then in the three other methods, in VASP (215 atoms): 2,635 s on 16 vCPUs (AMD EPYC)."]}